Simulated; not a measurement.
{"formula": "Pt3Cu6Au", "space_group": "P2_1/m", "property": "electric field gradients and quadrupole couplings", "method": {"name": "r²SCAN", "program": "dft", "known_error": "These runs use's own PAW data, which differ from the ground state's."}, "notes": ["The gradients are for atoms at rest. Vzz is the tensor's principal value of largest size. A coupling is the size of eQVzz/h, for the isotope's tabulated quadrupole moment Q (Stone, IAEA, INDC(NDS)-0833, 2021). A site's number counts its element's sites in the structure's order.", "Spin–orbit coupling is left out, which can move the gradients at and beside Pt and Au. In our tests it moved some heavy elements' by next to nothing, and Bi's in Bi₂Se₃ by over half."], "caution": "Some of these results are doubtful; see the notes after them.", "values": {"sites": {"Pt1": {"Vzz_1e21_V_per_m2": 7.01, "asymmetry": 0.02}, "Pt2": {"Vzz_1e21_V_per_m2": 4.58, "asymmetry": 0.05}, "Pt3": {"Vzz_1e21_V_per_m2": 7.31, "asymmetry": 0.33}, "Cu1": {"Vzz_1e21_V_per_m2": -1.12, "asymmetry": 0.81, "isotope": "63Cu", "quadrupole_coupling_size_MHz": 5.96, "highest_NQR_line_MHz": 3.29}, "Cu2": {"Vzz_1e21_V_per_m2": 0.71, "asymmetry": 0.43, "isotope": "63Cu", "quadrupole_coupling_size_MHz": 3.76, "highest_NQR_line_MHz": 1.94}, "Cu3": {"Vzz_1e21_V_per_m2": -1.45, "asymmetry": 0.08, "isotope": "63Cu", "quadrupole_coupling_size_MHz": 7.7, "highest_NQR_line_MHz": 3.86}, "Cu4": {"Vzz_1e21_V_per_m2": 2.21, "asymmetry": 0.42, "isotope": "63Cu", "quadrupole_coupling_size_MHz": 11.8, "highest_NQR_line_MHz": 6.04}, "Cu5": {"Vzz_1e21_V_per_m2": 0.57, "asymmetry": 0.93, "isotope": "63Cu", "quadrupole_coupling_size_MHz": 3.05, "highest_NQR_line_MHz": 1.73}, "Cu6": {"Vzz_1e21_V_per_m2": -1.2, "asymmetry": 0.93, "isotope": "63Cu", "quadrupole_coupling_size_MHz": 6.39, "highest_NQR_line_MHz": 3.63}, "Au": {"Vzz_1e21_V_per_m2": 5.56, "asymmetry": 0.1, "Vzz_axis": "at 54° to its shortest bond (to Cu)", "isotope": "197Au", "quadrupole_coupling_size_MHz": 73.5, "highest_NQR_line_MHz": 36.8}}}, "structure": {"cell": {"a": 8.136, "b": 3.858, "c": 8.493, "beta": 93.27}, "sites": [["Pt", "2e", 0.052, 0.25, 0.3992], ["Pt", "2e", 0.2535, 0.25, 0.9898], ["Pt", "2e", 0.8467, 0.25, 0.8036], ["Cu", "2e", 0.1465, 0.25, 0.7011], ["Cu", "2e", 0.3521, 0.25, 0.2917], ["Cu", "2e", 0.5497, 0.25, 0.9071], ["Cu", "2e", 0.6531, 0.25, 0.1988], ["Cu", "2e", 0.7529, 0.25, 0.4987], ["Cu", "2e", 0.9494, 0.25, 0.1017], ["Au", "2e", 0.4456, 0.25, 0.6084]], "relaxed_in": "r²SCAN", "starting_structure": "a calculated one from the Alexandria database"}, "ground_state": {"method": "r²SCAN", "program": "dft", "energy_above_hull_meV_per_atom": 12, "magnetic_order": "none"}, "notes_on_the_results": {"notes": ["By Löwdin's projections in the DFT code, Au's d orbitals hold 9.75 electrons, and dxy + dx²−y² − (dxz + dyz)/2 − dz² is −0.01, with z along the axis of Vzz. These counts move charge from anions to cations, so they compare only between sites with like neighbours, and to about 0.03 electron. A positive imbalance makes Vzz more positive, but uneven p orbitals, which aren't counted, often outweigh it.", "The gradient at Pt1, Pt2 and Pt3 is what is left of large parts that cancel.", "The gradient at Au is less sure than the known error says. Those of linear gold(I) were 11 to 38% too small, and those of square-planar gold(III) up to 1.9 mm/s off, most of all where the measured one is near zero.", "At Pt1, Pt2, Pt3, Cu1, Cu2, Cu3, Cu4, Cu5 and Cu6, a coarser mesh of k-points may change the gradient by up to a quarter, or by 0.04 × 10²¹ V/m² where it is small.", "We haven't compared a gradient at Pt1, Pt2 and Pt3 with measurement, so the known error doesn't cover it.", "Where the asymmetry is near 1, Vzz's sign and axis say little."]}, "run_times": {"this_property": ["r²SCAN single point with electric field gradients (20 atoms, 720 k-points): 2.1 min on 16 vCPUs (Intel Xeon).", "r²SCAN single point with electric field gradients on a coarser k-mesh as a check (20 atoms, 324 k-points): 40 s on 16 vCPUs (Intel Xeon).", "r²SCAN single point (20 atoms, 324 k-points): 2.3 min on 16 vCPUs (Intel Xeon).", "Together these used 81 vCPU-minutes."]}}